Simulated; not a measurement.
{"formula": "Mn2TiS4", "space_group": "Imma", "property": "magnetic ground state among collinear orders", "method": {"name": "r²SCAN", "program": "dft", "known_error": "On metals of V to Ni other than oxides and halides in our tests, it told rightly whether a magnet has a net moment or is an antiferromagnet in 82 of 96, made strong magnets' net moments 14% too large on average, and gave moments to 13 of 22 that have no magnetic order. Its competing phases and elements may have used any of our builds. Put on one zero, their energies agreed within 0.13 meV per atom in nine of ten, but about one magnetic run in fifty ended in another state."}, "notes": ["The moments are spins alone, and a site's is that within a sphere whose radius is about 0.4 of its atom's shortest bond.", "A label such as Mn1 counts that element's sites, in the structure's order.", "The polarisation is averaged over about 0.1 eV.", "Moments that are too large can reverse the polarisation's sign, as they do in iron.", "Without a U, r²SCAN can turn an insulating sulfide or selenide with moments into a metal, as r²SCAN did GaV₄S₈ in our tests, though most such metals had no gap in HSE06 either.", "r²SCAN can give a metal moments that are too large, or that the real one lacks, and can choose the wrong order."], "caution": "Some of these results are doubtful; see the notes after them.", "values": {"magnetic_order": "ferrimagnetic", "kind_of_order_is_decided_in_this_method": true, "net_moment_μB_per_formula_unit": 0.0, "site_moments_μB": {"Mn1": 4.11, "Mn2": -4.04, "Ti": 0.1}, "spin_polarisation_at_fermi_level_percent": 95, "list_of_orders": [{"order": "the ground state's order (spins opposed in none of the Mn1–Mn1 pairs at 3.64 Å, all of the Mn1–Mn2 pairs at 4.21 Å and all at 4.42 Å)", "energy_meV_per_magnetic_atom": -58}, {"order": "spins opposed in none of the Mn1–Mn1 pairs at 3.64 Å, all of the Mn1–Mn2 pairs at 4.21 Å and none at 4.42 Å (no moment on Ti)", "energy_meV_per_magnetic_atom": -40}, {"order": "spins opposed in none of the Mn1–Mn1 pairs at 3.64 Å, half of the Mn1–Mn2 pairs at 4.21 Å and all at 4.42 Å", "energy_meV_per_magnetic_atom": -35}, {"order": "parallel spins (0.5 μB on Ti)", "energy_meV_per_magnetic_atom": 0}]}, "structure": {"cell": {"a": 7.146, "b": 7.213, "c": 10.526}, "sites": [["Mn", "4a", 0, 0, 0], ["Mn", "4e", 0, 0.25, 0.6155], ["Ti", "4c", 0.25, 0.25, 0.25], ["S", "8h", 0, 0.0156, 0.248], ["S", "8i", 0.2353, 0.25, 0.018]], "relaxed_in": "r²SCAN", "starting_structure": "a calculated one from the Alexandria database"}, "ground_state": {"method": "r²SCAN", "program": "dft", "energy_above_hull_meV_per_atom": 37}, "notes_on_the_results": {"notes": ["By their coarse meshes of k-points, the list's energies can be several meV off.", "Spins are parallel out to 3.61 Å, and opposed in all of the Mn1–Mn2 pairs at 4.18 Å and in none of the Mn2–Mn2 pairs at 4.35 Å.", "This is the lowest state found from 21 collinear starts. The list's distances and energies, per Mn, are from rougher runs with fewer k-points, on the structure relaxed from parallel spins. With the two compared states relaxed and with the full k-points, this state lies 62 meV per Mn below parallel spins. The list leaves out further states, from −35 up.", "It isn't a half-metal: the spin of the negative moments has a gap of 0.12 eV, but the Fermi level lies 0.07 eV above it."]}}